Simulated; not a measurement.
{"formula": "MnIr0.75Rh0.25", "space_group": "P4/mmm", "property": "random alloy", "of": {"alloy": "MnIr1-xRhx", "x": 0.25}, "method": {"name": "r²SCAN on a special quasirandom cell of 64 atoms, at 0 K and without the entropy of mixing", "program": "The DFT code, and icet 4.0 for the arrangement", "known_error": "We have no test on such alloys, and in our tests on eight alloys of two metals, the mixing energy missed the measured or fitted one by 17 meV per atom on average, and by 48 in Cu–Au."}, "notes": ["In our tests on small cells of metals, the k-points left errors of up to 4 meV per atom in the mixing energy. That couldn't be checked here, and the error may be larger.", "The cell's spins were started in the antiferromagnetic order that was found for MnIr. No other start was tried, so a lower state may exist, and a real alloy's spins may be disordered. The mixing energy is taken from each end member's own lowest state, which for MnRh is antiferromagnetic.", "In our tests on metals, r²SCAN made strong magnets' moments 14% too large on average, and gave moments to many that have no magnetic order, which can also shift a mixing energy.", "The distances are means over each shared site's 12 nearest atoms.", "The formation energy is relative to antiferromagnetic δ-Mn (lower in r²SCAN than its usual form), fcc Ir and fcc Rh."], "structure": {"cell": {"a": 2.742, "c": 3.607}, "sites": [["Mn", "1a", 0, 0, 0], [{"Ir": 0.75, "Rh": 0.25}, "1d", 0.5, 0.5, 0.5]], "relaxed_in": "r²SCAN", "starting_structure": "one between the relaxed MnIr and MnRh, both begun in the structure of MnIr, which is a measured one from the Crystallography Open Database"}, "values": {"mixing_energy_meV_per_atom": 1.6, "interaction_parameter_eV_per_shared_site": 0.017, "formation_energy_eV_per_atom": -0.457, "net_spin_moment_μB_per_atom": 0.0, "mean_sizes_of_spin_moments_in_atomic_spheres_μB": {"Mn": 3.47}, "density_g_per_cm3": 13.77, "volume_Å3_per_atom": 13.56, "volume_above_vegards_law_percent": -1.2, "mean_nearest_neighbour_distances_Å": {"Mn–Ir": 2.65, "Mn–Rh": 2.65, "Ir–Ir": 2.74, "Ir–Rh": 2.75, "Rh–Rh": 2.76}}, "ground_state": {"method": "r²SCAN", "program": "dft", "energy_above_hull_meV_per_atom": 2}, "notes_on_the_results": {"notes": ["MnRh relaxes far from this structure, into space group Pm-3m, and the mixing energy and Vegard's law are taken from that form.", "MnIr has no spin on some or all of the sites of Rh, whose spins were started all parallel, which needn't be their own order.", "The structure is the supercell's average, in MnIr's symmetry, and the atoms lie up to 0.02 Å from its sites. A learned potential took the relaxation's first steps, and DFT finished it."]}, "run_times": {"this_property": ["r²SCAN single point, 23 runs (spin-polarised): from 5 s (2 atoms, 360 k-points) to 12 s (4 atoms, 1,458 k-points, light settings) on 4 vCPUs, summing to 3.2 min.", "r²SCAN single point (8 atoms, 800 k-points, spin-polarised, light settings): 12 s on 16 vCPUs (AMD EPYC).", "r²SCAN relaxation, 7 runs (spin-polarised): from 9 s (2 atoms, 3,168 k-points, 5 steps) to 25 s (2 atoms, 7,260 k-points, 4 steps) on 4 vCPUs, summing to 1.8 min.", "r²SCAN relaxation, 6 runs (spin-polarised): from 12 s (8 atoms, 375 k-points, 2 steps) to 22 s (8 atoms, 375 k-points, 7 steps) on 16 vCPUs (AMD EPYC), summing to 92 s.", "r²SCAN single point (2 atoms, 2,560 k-points, spin-polarised, light settings): 8 s on 4 vCPUs (AMD EPYC).", "r²SCAN single point with band energies (4 atoms, 3,744 k-points, bands at 354 k-points, spin-polarised): 6 s on 16 vCPUs (AMD EPYC).", "r²SCAN single point with density of states (4 atoms, 2,662 k-points, spin-polarised): 16 s on 4 vCPUs (AMD EPYC).", "r²SCAN+SOC single point with density of states (4 atoms, 2,662 k-points): 66 s on 16 vCPUs (AMD EPYC).", "The learned potential PET-OMat, first guess at the structure, which DFT may not use (2 atoms): 7 s on 4 vCPUs (Intel Xeon).", "r²SCAN single point, 17 runs (spin-polarised): from 5 s (2 atoms, 320 k-points) to 17 s (4 atoms, 1,458 k-points, light settings) on 4 vCPUs (AMD EPYC), summing to 3.0 min.", "r²SCAN single point, 2 runs (spin-polarised): 13 s (8 atoms, 768 k-points, light settings) and 8.7 min (64 atoms, 5×5×5 k-mesh) on 16 vCPUs (AMD EPYC).", "r²SCAN relaxation, 4 runs (spin-polarised): from 10 s (2 atoms, 1,152 k-points, 2 steps) to 22 s (2 atoms, 3,168 k-points, 7 steps) on 4 vCPUs (AMD EPYC), summing to 63 s.", "r²SCAN relaxation, 10 runs (spin-polarised): from 10 s (4 atoms, 700 k-points, 4 steps) to 5.9 min (64 atoms, 48 k-points, 4 steps) on 16 vCPUs (AMD EPYC), summing to 9.2 min.", "r²SCAN single point with band energies (8 atoms, 2,048 k-points, bands at 213 k-points, spin-polarised): 27 s on 16 vCPUs (AMD EPYC).", "The learned potential PET-OMat, relaxations of the shaken end members, with the choice of their supercell (64 atoms): 15 s on 4 vCPUs (Intel Xeon).", "icet and the learned potential PET-OMat, search for a special quasirandom structure, and its relaxation to start DFT from (64 atoms): 21 s on 4 vCPUs (Intel Xeon).", "Together these used 6.4 vCPU-hours.", "Of these, the runs added for a random alloy's supercell (methods run: r²SCAN, a learned potential) used 6.1 vCPU-hours.", "A calculation may also rest on runs that weren't added for it.", "Its runs, timed or not, include those on its pure end members."]}}